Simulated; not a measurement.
{"formula": "Sc2Ni", "space_group": "Pnma", "property": "relaxed structure and formation energy", "method": {"name": "r²SCAN", "program": "dft", "known_error": "On alloys and other crystals with few anions or none in our tests, it missed measured formation enthalpies by 0.05 eV per atom and volumes by 1.5% on average. Its competing phases and elements may have used any of our builds. Put on one zero, their energies agreed within 0.13 meV per atom in nine of ten, but about one magnetic run in fifty ended in another state."}, "notes": ["A learned potential took the relaxation's first steps, and DFT finished it. No distortion of lower symmetry was looked for, except any that an order of spins or orbitals brings, so the crystal may be unstable against one.", "The hull is built from a list of measured and predicted phases of these elements, in the same method. Most of those were relaxed by a learned potential and then loosely by DFT, which in a few left the potential's cell as it was.", "In our tests the cohesive energies of 22 transition metals missed by 0.4 eV per atom on average, and a compound carries its elements' errors in proportion.", "The states at the Fermi level are averaged over about 0.1 eV.", "A label such as Sc1 counts that element's sites, in the structure's order.", "The formation energy is relative to hcp Sc (ferromagnetic in r²SCAN, unlike the real metal; the moments lower that metal by about 40 meV per Sc atom) and ferromagnetic fcc Ni."], "structure": {"cell": {"a": 6.338, "b": 4.471, "c": 7.901}, "sites": [["Sc", "4c", 0.0168, 0.25, 0.1712], ["Sc", "4c", 0.1445, 0.25, 0.5825], ["Ni", "4c", 0.2383, 0.25, 0.9072]], "relaxed_in": "r²SCAN", "before_relaxation": {"source": "a calculated one from the Open Quantum Materials Database", "space_group": "Pnma", "cell": {"a": 6.359, "b": 4.465, "c": 7.925}, "sites": [["Sc", "4c", 0.0173, 0.25, 0.1729], ["Sc", "4c", 0.1454, 0.25, 0.581], ["Ni", "4c", 0.2393, 0.25, 0.9055]]}}, "values": {"formation_energy_eV_per_atom": -0.337, "energy_above_hull_meV_per_atom": 0, "cohesive_energy_eV_per_atom": 4.57, "band_gap_eV": 0.0, "states_at_fermi_level_per_eV_per_atom": 1.05, "unenhanced_sommerfeld_coefficient_mJ_per_K2_per_mol_of_atoms": 2.47, "density_g_per_cm3": 4.41, "volume_Å3_per_atom": 18.66, "magnetic_order": "none", "dimensions_of_bonding": 3, "is_polar": false, "nearest_neighbours_Å": {"Sc–Ni": 2.51}, "neighbours": {"Sc1": "3 Ni (1 at 2.51 and 2 at 2.83 Å) and 10 Sc at 3.10 to 3.52 Å [2 more Ni at 3.30 Å]", "Sc2": "4 Ni (1 at 2.58, 1 at 2.63 and 2 at 2.73 Å) and 8 Sc at 3.10 to 3.35 Å", "Ni": "7 Sc at 2.51 to 2.83 Å"}, "lowest_mixture_of_other_formulas": [{"formula": "Sc3Ni", "space_group": "Pnma", "share_of_atoms": 0.667, "formation_energy_eV_per_atom": -0.257, "structure_is_by_analogy": true}, {"formula": "ScNi", "space_group": "Pm-3m", "share_of_atoms": 0.333, "formation_energy_eV_per_atom": -0.466, "structure_is_from": "the Materials Project"}], "energy_above_that_mixture_meV_per_atom": -10}, "measured": ["Measured on NiSc2 (fcc, Fd-3m): Sommerfeld coefficient 4.8 mJ/(K²·mol of atoms).", "Measured on NiSc2 (fcc, Fd-3m): band gap 0 eV (a metal, no gap)."], "notes_on_the_results": {"notes": ["Another structure of this formula, one from the Materials Project in space group Fd-3m, lies 16 meV per atom above the crystal.", "The relaxed crystal is itself among the listed phases, one built by analogy with a form of Sc₂Pt.", "No lower state came from starting with parallel or opposed spins."]}, "run_times": {"relaxation_and_ground_state": ["The learned potential PET-OMat, first guess at the structure, which DFT may not use (12 atoms): 8 s on 4 vCPUs (AMD EPYC).", "r²SCAN single point, 15 runs (12 atoms): from 12 s (54 k-points, spin-polarised) to 66 s (144 k-points, spin-polarised, light settings) on 4 vCPUs, summing to 11 min.", "r²SCAN single point, 3 runs (12 atoms): from 8 s to 14 s (both of those: 144 k-points, spin-polarised, light settings) on 16 vCPUs, summing to 31 s.", "r²SCAN relaxation (12 atoms, 168 k-points, 5 steps): 10 s on 16 vCPUs (AMD EPYC).", "r²SCAN single point with band energies (12 atoms, 200 k-points, bands at 198 k-points): 10 s on 16 vCPUs (AMD EPYC).", "Together these used 56 vCPU-minutes."]}}